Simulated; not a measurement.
{"formula": "PbF2", "space_group": "Fm-3m", "property": "relaxed structure and ground state", "method": {"name": "r²SCAN+D4", "program": "dft", "in_general": "The crystal is relaxed with density functional theory in a plane-wave PAW code, using r²SCAN+D4, with spin. That is r²SCAN, a meta-GGA functional, with the D4 correction for dispersion forces. DFT starts from a learned potential's guess (PET-MAD or PET-OMat) where that lies near the starting structure, and from the starting structure too where the guess goes far. A few collinear magnetic orders are tried wherever a moment survives, and the relaxation keeps the starting symmetry unless such an order lowers it. All this is at 0 K, for perfectly ordered crystals, without zero-point energy, spin–orbit coupling or a Hubbard U. D4 adds an attraction between pairs of atoms, whose strength goes by their elements, their numbers of neighbours and their estimated charges, and a term for triples. For many elements the pairs' strength can change abruptly with the number of neighbours, which put steps of up to 40 meV per atom in the energies of their measured crystals as we scaled the cells. Such steps turned up with Be, Na, Mg, K, Ca, Cr, Mn, Fe, Co, Ni, Rb, Sr, Tc, Ru, Pd, In, Sn, Cs, Ba, Eu, Re, Os, Tl and Pb, though seldom with some of them. Smaller ones, of up to about 7 meV per atom, also turned up with some of the other elements, most often Mo and W.", "caveats": ["Spin–orbit coupling, which is left out, may narrow this gap. In our tests on 186 insulators with lead, pooled over methods from PBE and r²SCAN to hybrids and G₀W₀, it took 0.3 eV off the gap in the median, and up to 1.4."]}, "notes": ["The dispersion term of r²SCAN+D4 can change abruptly with an atom's number of neighbours. As we scaled measured crystals' cells, this put steps of up to 13 meV per atom in the energies of some with Pb. We didn't check this crystal or its elements' references for such a step. One could make its cell and energy wrong."], "values": {"volume_Å3_per_atom": 17.51, "density_g_per_cm3": 7.75, "formation_energy_eV_per_atom": -2.578, "band_gap_eV": 4.93, "least_direct_gap_eV": 5.08, "magnetic_order": "none"}, "structure": {"cell": {"a": 5.946}, "sites": [["Pb", "4a", 0, 0, 0], ["F", "8c", 0.25, 0.25, 0.25]], "relaxed_in": "r²SCAN+D4", "starting_structure": "a measured one from the Crystallography Open Database", "before_relaxation": {"space_group": "Fm-3m", "cell": {"a": 5.94}, "sites": [["Pb", "4a", 0, 0, 0], ["F", "8c", 0.25, 0.25, 0.25]]}}, "measured": ["Measured at an unlisted temperature: a = 5.940 Å (Achary and Tyagi, Powder Diffraction, 2005; COD 9014557). The relaxed volume is 0.3% larger."], "notes_on_the_results": {"notes": ["Relaxed PbF₂: space group Fm-3m, 3 atoms in the primitive cell, 17.51 Å³ per atom, 7.75 g/cm³", "Neighbours: Pb has 8 F at 2.57 Å [PbF₈ cube]. F has 4 Pb at 2.57 Å.", "Formation energy: −2.578 eV per atom, from fcc Pb (space group Fm-3m) and F₂ molecules.", "Magnetism: no moments survive from a start with parallel spins.", "Band gap (r²SCAN+D4): 4.93 eV, indirect, from W to X. The least direct gap is 5.08 eV, at X. Spin–orbit coupling, which is left out, may narrow this gap. In our tests on 186 insulators with lead, pooled over methods from PBE and r²SCAN to hybrids and G₀W₀, it took 0.3 eV off the gap in the median, and up to 1.4."]}, "run_times": {"this_calculation": ["r²SCAN+D4 single point (3 atoms, 6×6×6 k-mesh, spin-polarised): 3 s on 4 vCPUs (Intel Xeon).", "r²SCAN+D4 relaxation, 2 runs (3 atoms): 4 s (6×6×6 k-mesh, 8 steps) and 4 s (9×9×9 k-mesh, 2 steps) on 4 vCPUs (Intel Xeon).", "r²SCAN+D4 single point with band energies, 2 runs (3 atoms, 6×6×6 k-mesh): 1 s (bands at 47 k-points) and 1 s (bands at 9 k-points) on 4 vCPUs (Intel Xeon).", "Together these used 52 vCPU-seconds."]}}